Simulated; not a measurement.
{"formula": "TlPbO(AsO4)", "space_group": "C2/c", "property": "electric field gradients and quadrupole couplings", "method": {"name": "r²SCAN", "program": "dft", "known_error": "In our tests on 74 crystals, 83 quadrupole couplings of various elements lay typically 10% from the measured ones, and within 25% four times in five, though small ones can be far off."}, "notes": ["The gradients are for atoms at rest. Vzz is the tensor's principal value of largest size. A coupling is the size of eQVzz/h, for the isotope's tabulated quadrupole moment Q (Stone, IAEA, INDC(NDS)-0833, 2021). A site's number counts its element's sites in the structure's order.", "Spin–orbit coupling is left out, which can move the gradients at and beside Tl and Pb. In our tests it moved some heavy elements' by next to nothing, and Bi's in Bi₂Se₃ by over half.", "We haven't compared a gradient at Tl and Pb with measurement, so the known error doesn't cover it.", "The remaining notes are on the crystal's structure and ground state.", "The gap in r²SCAN is typically 20 to 30% too narrow, by our tests."], "caution": "Some of these results are doubtful; see the notes after them.", "values": {"sites": {"Tl": {"Vzz_1e21_V_per_m2": -51.3, "asymmetry": 0.25}, "Pb": {"Vzz_1e21_V_per_m2": -25.7, "asymmetry": 0.62}, "As": {"Vzz_1e21_V_per_m2": 2.93, "asymmetry": 0.85, "Vzz_axis": "at 84° to its shortest bond (to O)", "isotope": "75As", "quadrupole_coupling_size_MHz": 22.0, "highest_NQR_line_MHz": 12.3}, "O1": {"Vzz_1e21_V_per_m2": -13.6, "asymmetry": 0.63, "isotope": "17O", "quadrupole_coupling_size_MHz": 8.41, "highest_NQR_line_MHz": 2.36}, "O2": {"Vzz_1e21_V_per_m2": 11.8, "asymmetry": 0.14, "isotope": "17O", "quadrupole_coupling_size_MHz": 7.32, "highest_NQR_line_MHz": 2.19}, "O3": {"Vzz_1e21_V_per_m2": 13.0, "asymmetry": 0.18, "isotope": "17O", "quadrupole_coupling_size_MHz": 8.03, "highest_NQR_line_MHz": 2.39}}}, "structure": {"cell": {"a": 7.133, "b": 10.017, "c": 7.215, "beta": 112.19}, "sites": [["Tl", "4a", 0, 0, 0], ["Pb", "4e", 0, 0.327, 0.25], ["As", "4e", 0, 0.6789, 0.25], ["O", "4e", 0, 0.095, 0.25], ["O", "8f", 0.1153, 0.223, 0.6296], ["O", "8f", 0.1642, 0.4178, 0.9308]], "relaxed_in": "r²SCAN", "starting_structure": "a calculated one from the Alexandria database"}, "ground_state": {"method": "r²SCAN", "program": "dft", "energy_above_hull_meV_per_atom": 0, "magnetic_order": "none"}, "notes_on_the_results": {"notes": ["By Löwdin's projections, As's p orbital along the axis of Vzz holds 0.67 electrons, and the two across it 0.67 each on average. These counts move charge from anions to cations, so they compare only between sites with like neighbours, and to about 0.03 electron. In our tests an imbalance of under 0.2 electron followed the gradient poorly.", "Where the asymmetry is near 1, Vzz's sign and axis say little."]}, "run_times": {"this_property": ["r²SCAN single point with electric field gradients (16 atoms, 180 k-points): 5 s on 16 vCPUs (AMD EPYC).", "r²SCAN single point (16 atoms, 180 k-points): 9 s on 16 vCPUs (AMD EPYC).", "Together these used 3.7 vCPU-minutes."]}}